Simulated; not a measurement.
{"formula": "NaAgRuCl6", "space_group": "P-31c", "property": "effective masses", "method": {"name": "r²SCAN without spin–orbit coupling or phonons, as the bare bands' conductivity masses, averaged over each edge's carriers at 300 K", "program": "The DFT code and BoltzTraP2 26.3.1", "known_error": "We have no test on magnets or on bands as narrow as its holes', whose masses depend strongly on the functional, and whose real carriers often hop as small polarons."}, "notes": ["A carrier's mass is the harmonic mean over directions.", "The distance to the next band is the least at one k-point, among the states within 0.1 eV of the edge.", "The masses are averaged over magnetic domains.", "The moments are held in their order, which a real crystal may have lost at 300 K. Another order, even of nearly the same energy, can halve or double a heavy mass.", "The remaining notes are on the crystal's structure and ground state.", "r²SCAN can choose the wrong magnetic order, or give one to a crystal that really has none."], "caution": "Some of these results are doubtful; see the notes after them.", "structure": {"cell": {"a": 6.558, "c": 11.309}, "sites": [["Na", "2c", "1/3", "2/3", 0.25], ["Ag", "2b", 0, 0, 0], ["Ru", "2d", "2/3", "1/3", 0.25], ["Cl", "12i", 0.0437, 0.374, 0.629]], "relaxed_in": "r²SCAN", "starting_structure": "a calculated one from the Alexandria database"}, "values": {"electron_mass_mₑ": 2.2, "electron_masses_by_direction_mₑ": {"in the ab plane": 1.5, "along c": 43}, "electron_density_of_states_mass_mₑ": 2.4, "effective_density_of_conduction_states_at_300_K_per_cm3": 9.3e+19, "conduction_bottom_at": "M", "distance_to_the_next_conduction_band_of_its_spin_eV": 0.18, "hole_mass_mₑ": 4.6, "hole_masses_by_direction_mₑ": {"in the ab plane": 3.6, "along c": 10}, "hole_density_of_states_mass_mₑ": 5.6, "effective_density_of_valence_states_at_300_K_per_cm3": 3.3e+20, "valence_top_at": "Γ", "distance_to_the_next_valence_band_of_its_spin_eV": 0.38}, "ground_state": {"method": "r²SCAN", "program": "dft", "energy_above_hull_meV_per_atom": 19, "magnetic_order": "antiferromagnetic", "kind_of_order_is_decided_in_this_method": false}, "notes_on_the_results": {"notes": ["The gap of these bands, 0.19 eV, is well under HSE06's, 1.43, so their edges may be other states than the real ones, or have other shapes.", "The remaining notes are on the crystal's structure and ground state.", "The magnetic order is undecided, since the lowest states are too close to rank with confidence.", "A distortion to a lower symmetry strains the crystal by up to 0.5% and shifts atoms by up to 0.04 Å, which is averaged out in the structure that is given.", "Without a U, the gap in r²SCAN of a compound with moments on an open d shell can be several times too narrow.", "The ground state leaves out spin–orbit coupling, which is strong on Ru, and can change or remove the moments, and with them the order and any gap."]}, "run_times": {"this_property": ["r²SCAN single point with band energies, 5 runs (18 atoms, 96 k-points, spin-polarised): from 60 s (bands at 44 k-points) to 3.6 min (bands at 320 k-points) on 16 vCPUs (Intel Xeon), summing to 13 min.", "BoltzTraP2, band interpolation and Boltzmann transport (18 atoms, 8 bands, 533 irreducible k-points): 4 s on 4 vCPUs (AMD EPYC).", "Together these used 3.6 vCPU-hours."]}}